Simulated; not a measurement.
{"step": "AlCl4* → AlCl3* + Cl*", "face": "θ-CuAl₂(001)", "about": "Part of a network of reactions for the thermal atomic layer deposition of CuAl2 on itself. The slab was cut from the crystal at rev-vdW-DF2's lattice (a = 6.044, c = 4.870 Å), and is 7.1 Å thick, with its lowest 55% of atoms held and Al outermost. In rev-vdW-DF2 it had the lowest surface energy of 29 endings of 9 low-index faces that aren't polar, each in its smallest cell, at chemical potentials midway between those of the film's equilibria with its two neighbouring solids. In rev-vdW-DF2's tests of this slab with Cl, CO and an adatom, a finer k-mesh than the energies' moved an energy of adsorption by up to 0.07 eV (5.8%), a wider cell (where the site was the same) by 0.02 eV (1.8%), and more held layers by 0.10 eV (8.0%), where the percentages are of those energies' mean size. The film is taken to be this form of the crystal, though it may grow in another, or be amorphous.", "method": "Plane-wave PAW DFT in our DFT code. rev-vdW-DF2 made the structures and vibrations, from starts that learned potentials proposed, and r²SCAN+rVV10, optB88-vdW and RPBE are single points on those structures. optB88-vdW is close kin to rev-vdW-DF2, so their agreement shows little, and RPBE has no dispersion, so it binds large fragments too weakly. A star marks what is adsorbed. Each fragment is alone in its cell on a clean face, where a film that grows is crowded and rough. Energies are electronic, with no zero-point energy unless they say so. The slab is Al64Cu24, with its lowest 48 atoms held, in a cell of 1.46 nm² by 25 Å, with a dipole correction. Its k-mesh is 3×3 for structures and 3×3 for energies, which are extrapolated from a Gaussian smearing of 0.2 eV. Each energy had a search for lower electronic states. rev-vdW-DF2's also tested for a magnet, and the other methods have spin only where it found one. Wavenumbers are with the slab held still, so by the reduced mass the stretch of a bond to one of its atoms is too low, by up to about half where that atom is much the lighter. Reactants and products are each at their lowest found, and apart, from runs that aren't among those timed here. For a metal complex that any cycle doses, a whole silane, H2, O2, O3 and N2O, that is only among the forms in which it lands from the gas. Atoms count as bonded within 1.22 times the sum of their covalent radii plus 0.1 Å, and hollows of different stacking aren't told apart.", "search": "The learned potential PET-MAD began 18 scans and 40 guesses with the bonds half made, and refined the lowest, which it also tried at 24 other places. Another learned potential climbed from 32 copies of the lowest tops. DFT tried 2 of the lowest paths, and a lower one may exist. Moves between sites and conformers are taken to be faster than the step. One calculator jumped between all these structures, which is the likely cause of any warning on its trajectory's energy.", "known_errors": ["Against 15 barriers of small molecules on Ru, Rh, Ir and NiAl, derived from measurements (three are those of functionals that match molecular beams, one of them RPBE), the mean absolute error was 0.41 eV (46% of the mean size) in rev-vdW-DF2, 0.50 (55%) in r²SCAN+rVV10, 0.35 (39%) in optB88-vdW and 0.16 (18%) in RPBE. On average rev-vdW-DF2 put the 7 from the gas 0.56 eV (77%) too low, the 5 splittings on the surface 0.29 eV (31%) too low and the 3 recombinations 0.28 eV (22%) too high. In rev-vdW-DF2, 29 differences between them of over 0.2 eV (0.87 on average) were 58% off, and 86% had the right sign. So rev-vdW-DF2 missed our pass mark (0.2 eV and 25%, with differences under 50% off and 85% right in sign). RPBE met it. Trends between faces are barely tested. No measured case had a halogen, a precursor or a large ligand, or was on Mo or a silicide.", "In all 26 whole reactions that were checked against tabulated enthalpies (of metal halides, carbonyls and RuO₄), all four methods put the way from the gaseous precursor to the film too far uphill, by a mean 1.6 to 1.9 eV a molecule (47% to 57% of the mean size). Their spread doesn't show this error, and how it's shared among the steps is unknown.", "A random 162 steps were searched again on PET-MAD alone, about three times as hard and from another seed. In rev-vdW-DF2 its top was over 0.1 eV lower (about 14% of a typical barrier) in 24, and that much higher in 11. Only 10 of the lower ones were converged saddles that lead to the products, and those were at most 0.5 eV lower.", "As a test of the program alone, VASP made r²SCAN+rVV10 single points on the same structures for 1099 steps of smaller fragments without spin. Its barriers differed from our DFT code's by a mean 0.004 eV (0.6% of their mean size), and by at most 0.03."], "outcome": "The top is a saddle that was converged on DFT's forces, with a negative curvature along its mode. DFT relaxations from its two sides gave the structures before and after it. Those could stop at 0.05 eV/Å, so either may be a shelf and no true minimum.", "top_above_the_reactants_eV": {"rev-vdW-DF2": 0.2, "r²SCAN+rVV10": 0.13, "optB88-vdW": 0.22, "RPBE": 0.18, "range": "0.09 eV, 49% of their mean size (0.09 eV without RPBE)"}, "reaction_energy_eV": {"rev-vdW-DF2": -0.04, "r²SCAN+rVV10": 0.1, "optB88-vdW": -0.09, "RPBE": -0.23, "range": "0.33 eV, 287% of their mean size (0.19 eV without RPBE)", "signs": "differ"}, "rates": {"about": "By transition-state theory, at kT/h over the highest in free energy of the top and the two sides, with no tunnelling, diffusion or count of equivalent paths. Where two fragments meet, a constant is per site, and is to be multiplied by both coverages. The adsorbate's atoms vibrate harmonically on a rigid slab, with imaginary modes and those under 50 cm⁻¹ raised to that, which understates the entropy of what is loosely bound.", "°C": [200, 300, 400], "forward": {"rev-vdW-DF2_zero_point_change_to_the_top_eV": -0.01, "rev-vdW-DF2_prefactor_over_the_top_at_300_°C_per_s": "6.4e+12", "log10_rate_constant_per_s": {"rev-vdW-DF2": [10.7, 11.1, 11.3], "r²SCAN+rVV10": [11.5, 11.8, 11.9], "optB88-vdW": [10.5, 10.9, 11.2], "RPBE": [11.0, 11.3, 11.5], "range": [1.0, 0.9, 0.7], "range_without_RPBE": [1.0, 0.9, 0.7]}}, "backward": {"rev-vdW-DF2_zero_point_change_to_the_top_eV": 0.0, "rev-vdW-DF2_prefactor_over_the_top_at_300_°C_per_s": "1.3e+12", "log10_rate_constant_per_s": {"rev-vdW-DF2": [9.6, 10.0, 10.3], "r²SCAN+rVV10": [11.9, 11.9, 12.0], "optB88-vdW": [8.9, 9.4, 9.8], "RPBE": [7.8, 8.6, 9.1], "range": [4.1, 3.3, 2.9], "range_without_RPBE": [3.0, 2.5, 2.2]}}}, "in_rev-vdW-DF2": {"apart": {"AlCl4*": "Al to 2 Al; Cl to 1 Al (×3)", "AlCl3*": "Al to 1 Al; Cl to 1 Al (×2)", "Cl*": "Cl to 1 Al"}, "along_the_path": {"before": {"eV_against_the_top_on_the_structures_mesh": -0.22, "parting_Al1–Cl5_Å": 2.51, "bonded": "Al to 2 Al; Cl to 1 Al (×3)"}, "top": {"eV_against_the_top_on_the_structures_mesh": 0.0, "parting_Al1–Cl5_Å": 3.85, "bonded": "Al to 2 Al; Cl to 1 Al (×3)"}, "after": {"eV_against_the_top_on_the_structures_mesh": -0.13, "parting_Al1–Cl5_Å": 4.6, "bonded": "Al to 2 Al; Cl to 1 Al (×2); Cl to 2 Al"}}, "at_the_top": {"bonds_to_the_slab_Å": {"Al1–Al(s)": [2.59, 3.09], "Cl2–Al(s)": [2.41], "Cl3–Al(s)": [2.42], "Cl5–Al(s)": [2.21]}, "own_bonds_Å": {"Al1–Cl2": 2.29, "Al1–Cl3": 2.28, "Al1–Cl4": 2.12}, "bader_charge_e": -1.97, "bader_charges_e": {"Al1": 1.39, "Cl2": -0.87, "Cl3": -0.87, "Cl4": -0.8, "Cl5": -0.82}, "work_function_eV": {"clean": 4.06, "with_it": 4.73}, "largest_move_of_a_slab_atom_Å": 0.33, "wavenumbers_cm-1": "43i 47 51 57 61 75 114 133 161 164 215 265 332 342 514", "structure_Å": "Al1 0.00 0.00 2.42; Cl2 -1.23 1.92 2.55; Cl3 -1.77 -1.44 2.57; Cl4 1.21 -0.22 4.14; Cl5 2.38 3.01 2.10; Al(s) 0.80 -0.38 -0.02; Al(s) -1.26 1.69 0.15; Al(s) -2.22 -1.55 0.20; Al(s) 1.87 2.56 0.00"}}, "run_times": ["a search for a fragment's poses with the learned potential PET-MAD (93 atoms): 482 s on 16 vCPUs (AMD EPYC).", "a search for a step's saddles with the learned potential PET-MAD (93 atoms): 933 s on 16 vCPUs (AMD EPYC).", "rev-vdW-DF2 search for a saddle and its ends in our DFT code, with the learned potential PET-MAD choosing the steps (93 atoms): 580 s on 16 vCPUs (AMD EPYC).", "rev-vdW-DF2 relaxation of a slab in our DFT code (88 atoms): 45 s on 16 vCPUs (AMD EPYC).", "rev-vdW-DF2 single point on a slab in our DFT code, with a search for lower electronic states, 3 runs (88 to 93 atoms): 29 to 308 s each on 16 vCPUs (AMD EPYC).", "r²SCAN+rVV10 single point on a slab in our DFT code, with a search for lower electronic states, 2 runs (88 to 93 atoms): 112 to 161 s each on 16 vCPUs (AMD EPYC).", "optB88-vdW single point on a slab in our DFT code, with a search for lower electronic states, 2 runs (88 to 93 atoms): 32 to 55 s each on 16 vCPUs (AMD EPYC).", "RPBE single point on a slab in our DFT code, with a search for lower electronic states, 2 runs (88 to 93 atoms): 34 to 51 s each on 16 vCPUs (AMD EPYC).", "searches for saddles and their ends with a learned potential, and not DFT (93 atoms): 18 s on one shared H100.", "rev-vdW-DF2 force constants of an adsorbate by finite differences in our DFT code (93 atoms): 860 s on 16 vCPUs (AMD EPYC)."]}